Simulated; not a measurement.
{"formula": "YNiPuO6", "space_group": "P-31c", "property": "magnetic ground state among collinear orders", "method": {"name": "r²SCAN+U (U = 2.4 eV on Ni)", "program": "dft", "known_error": "On oxides and halides with a U in our tests, it told rightly whether a magnet has a net moment or is an antiferromagnet in 158 of 184, missed measured ordered moments by 0.3 μB on average, and gave an order to 10 of 11 that really have none."}, "notes": ["The moments are spins alone, and a site's is that within a sphere whose radius is about 0.4 of its atom's shortest bond.", "The values with spin–orbit coupling rest on a further run, with no atom moved and the spins started along c. All the others leave it out. A small change in an actinide's spin doesn't show that the coupling matters little.", "A partly filled 5f shell has several states in r²SCAN, and a calculation can end in one that is up to 0.1 eV per atom above the lowest, with another gap and another ranking of the magnetic orders.", "The moments on plutonium are the spins alone, without the orbital moment, which opposes the spin and is usually as large or larger. The real moments on plutonium, and their order, may be quite different, or they may vanish.", "r²SCAN puts the filled 5f levels of plutonium too high and the empty ones too low, so the real gap may be much wider than r²SCAN's, as it was by 1.5 to 2 eV in our tests of three dioxides.", "With spin–orbit coupling a gap in r²SCAN+U is usually too narrow, so it needn't be nearer the real one than the gap without."], "caution": "Some of these results are doubtful; see the notes after them.", "structure": {"cell": {"a": 5.216, "c": 9.933}, "sites": [["Y", "2b", 0, 0, 0], ["Ni", "2c", "1/3", "2/3", 0.25], ["Pu", "2d", "2/3", "1/3", 0.25], ["O", "12i", 0.0087, 0.3548, 0.6374]], "relaxed_in": "r²SCAN+U (U = 2.4 eV on Ni)", "starting_structure": "a calculated one from the Alexandria database"}, "values": {"magnetic_order": "antiferromagnetic", "kind_of_order_is_decided_in_this_method": true, "net_moment_μB_per_formula_unit": 0.0, "site_moments_μB": {"Ni": [1.67, -1.67], "Pu": [1.16, -1.16], "O": [0.11, -0.11]}, "with_spin_orbit": {"sizes_of_spin_moments_μB": {"Ni": 1.67, "Pu": 1.07}}, "without_it_on_the_same_k_points": {"sizes_of_spin_moments_μB": {"Ni": 1.67, "Pu": 1.16}}, "list_of_orders": [{"order": "the ground state's order (spins opposed in all of the Ni–Pu pairs at 3.01 Å and none at 4.96 Å)", "energy_meV_per_magnetic_atom": -9.3}, {"order": "spins opposed in all of the Ni–Pu pairs at 3.01 Å and half at 4.96 Å", "energy_meV_per_magnetic_atom": -8.9}, {"order": "Ni opposed to Pu (spins opposed in all of the Ni–Pu pairs at 3.01 Å and all at 4.96 Å)", "energy_meV_per_magnetic_atom": -8.6}, {"order": "spins opposed in 2/3 of the Ni–Pu pairs at 3.01 Å and all at 4.96 Å", "energy_meV_per_magnetic_atom": -5.6}, {"order": "parallel spins", "energy_meV_per_magnetic_atom": 0}]}, "ground_state": {"method": "r²SCAN+U", "program": "dft", "energy_above_hull_meV_per_atom": 70}, "notes_on_the_results": {"notes": ["By their coarse meshes of k-points, the list's energies can be several meV off.", "Spins are opposed in all of the Ni–Pu pairs at 3.01 Å. The spins form alternating (100) layers, 1.5 to 3.0 Å apart.", "This is the lowest state found from 15 collinear starts. The list's distances and energies, per Ni or Pu atom, are from rougher runs with fewer k-points, on the structure relaxed from parallel spins. With the two compared states relaxed and with the full k-points, this state lies 9.4 meV per Ni or Pu atom below parallel spins. The list leaves out further states, from −5.4 up."]}}